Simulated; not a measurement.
{"material": "amorphous Er₂Hf₂O₇ on GaN", "family": "amorphous insulators on GaN and silicon carbide", "design": {"channel": "GaN", "host": "Hf", "guest": "Er", "share": 0.5, "nitrogen": 0}, "what": "one periodic stack of amorphous Er₂Hf₂O₇ and GaN(0001), with two interfaces", "formula": "Er18Ga120Hf18H18N120O72", "method": "Quenched from the melt with the learned potential PET-MAD, and partly relaxed in r²SCAN (our DFT code) with the channel's inner planes held. The barriers use this stack's line-up, HSE06 edges for the channel, and dielectric-dependent PBE0 edges for the vibrating glass. The channel is two mirrored halves, whose backs are capped with hydrogen and face each other across a gap.", "check_against_measurements": {"summary": "Barriers for holes were compared with 18 photoemission values from three groups, mostly of simple oxides on GaN. A change of insulator within one group's values was 0.63 eV off, against 1.03 eV for predicting no change, but among the metal oxides alone it was hardly better than predicting no change. Barriers for electrons failed the same check (1.6 eV off, no better than no change), and oxynitrides, the interface's own dipole and the other properties are unchecked.", "properties": {"barrier for holes": {"bar": "missed, with an error in a change of 0.63 eV, where 0.5 was allowed and predicting no change gives 1.03", "least_change_taken_as_resolved": "0.65 eV"}}, "failed": {"barrier for electrons": "an error in a change of 1.63 eV, against a bar of 0.50 and 1.60 for predicting no change"}}, "caveats": ["The learned potential treated Er as Y. DFT has Er with its 4f shell in the core, so the edges leave out any 4f levels.", "The hybrid's gaps of these glasses can miss those of real films by about 2 eV either way. Silica's is 9.9 eV against a measured 8.9 (Afanas'ev and Stesmans, 2000), and MgO's barriers on GaN are 2.3 eV for holes and 0.1 for electrons, against a measured 1.2 and 2.8 (Supardan and colleagues, 2019)."], "caution": "Some of these results are doubtful; see the notes after them.", "against_photoemission": "This very pair wasn't compared. In the check's HfO₂ on GaN, the barrier for holes is 0.31 eV above the median of 2 series of measurements (whose values span 1.3 eV). This design may miss by another amount.", "quench_ps": 13.8, "barriers_ev": {"electrons": 1.801, "holes": 1.09}, "r2scan_gap_at_one_k_point_ev": 2.397, "largest_force_left_ev_angstrom": 0.067, "structure_from_learned_potential": {"lattice_angstrom": [[9.567, 5.524, 0.0], [-9.567, 5.524, 0.0], [0.0, 0.0, 44.852]], "sites_fractional": [["Ga", 0.9964, 0.5014, 0.627], ["Ga", 0.1652, 0.8329, 0.6263], ["Ga", 0.0022, 0.998, 0.6245], ["Ga", 0.1643, 0.3335, 0.626], ["Ga", 0.3301, 0.6627, 0.6257], ["Ga", 0.3334, 0.1692, 0.6178], ["Ga", 0.5026, 0.5119, 0.6269], ["Ga", 0.6712, 0.8415, 0.6253], ["Ga", 0.4992, 0.0005, 0.6255], ["Ga", 0.6678, 0.3376, 0.627], ["Ga", 0.8335, 0.6715, 0.626], ["Ga", 0.8355, 0.1703, 0.6248], ["N", 0.1645, 0.6668, 0.6117], ["N", 0.3317, 0.0006, 0.611], ["N", 0.1668, 0.1692, 0.6105], ["N", 0.3315, 0.4981, 0.6113], ["N", 0.4975, 0.8321, 0.6119], ["N", 0.5008, 0.3397, 0.6126], ["N", 0.6701, 0.673, 0.6105], ["N", 0.8395, 0.0059, 0.6103], ["N", 0.6653, 0.1692, 0.6116], ["N", 0.8325, 0.5032, 0.6119], ["N", 0.0013, 0.8323, 0.6106], ["N", 0.0005, 0.3384, 0.611], ["Ga", 0.1659, 0.666, 0.5682], ["Ga", 0.3329, 0.9979, 0.5669], ["Ga", 0.1648, 0.1671, 0.5667], ["Ga", 0.3332, 0.4998, 0.568], ["Ga", 0.4998, 0.8325, 0.5681], ["Ga", 0.5025, 0.3366, 0.5675], ["Ga", 0.6678, 0.6679, 0.5677], ["Ga", 0.8338, 0.0006, 0.5674], ["Ga", 0.6668, 0.1672, 0.5681], ["Ga", 0.834, 0.5008, 0.5682], ["Ga", 0.9999, 0.8325, 0.5676], ["Ga", 0.0001, 0.3345, 0.5678], ["N", 0.0, 0.5, 0.5534], ["N", 0.1667, 0.8333, 0.5534], ["N", 0.0, 0.0, 0.5534], ["N", 0.1667, 0.3333, 0.5534], ["N", 0.3333, 0.6667, 0.5534], ["N", 0.3333, 0.1667, 0.5534], ["N", 0.5, 0.5, 0.5534], ["N", 0.6667, 0.8333, 0.5534], ["N", 0.5, 0.0, 0.5534], ["N", 0.6667, 0.3333, 0.5534], ["N", 0.8333, 0.6667, 0.5534], ["N", 0.8333, 0.1667, 0.5534], ["Ga", 0.0, 0.5, 0.5097], ["Ga", 0.1667, 0.8333, 0.5097], ["Ga", 0.0, 0.0, 0.5097], ["Ga", 0.1667, 0.3333, 0.5097], ["Ga", 0.3333, 0.6667, 0.5097], ["Ga", 0.3333, 0.1667, 0.5097], ["Ga", 0.5, 0.5, 0.5097], ["Ga", 0.6667, 0.8333, 0.5097], ["Ga", 0.5, 0.0, 0.5097], ["Ga", 0.6667, 0.3333, 0.5097], ["Ga", 0.8333, 0.6667, 0.5097], ["Ga", 0.8333, 0.1667, 0.5097], ["N", 0.1667, 0.6667, 0.4955], ["N", 0.3333, 1.0, 0.4955], ["N", 0.1667, 0.1667, 0.4955], ["N", 0.3333, 0.5, 0.4955], ["N", 0.5, 0.8333, 0.4955], ["N", 0.5, 0.3333, 0.4955], ["N", 0.6667, 0.6667, 0.4955], ["N", 0.8333, 1.0, 0.4955], ["N", 0.6667, 0.1667, 0.4955], ["N", 0.8333, 0.5, 0.4955], ["N", 0.0, 0.8333, 0.4955], ["N", 1.0, 0.3333, 0.4955], ["Ga", 0.1667, 0.6667, 0.4518], ["Ga", 0.3333, 1.0, 0.4518], ["Ga", 0.1667, 0.1667, 0.4518], ["Ga", 0.3333, 0.5, 0.4518], ["Ga", 0.5, 0.8333, 0.4518], ["Ga", 0.5, 0.3333, 0.4518], ["Ga", 0.6667, 0.6667, 0.4518], ["Ga", 0.8333, 1.0, 0.4518], ["Ga", 0.6667, 0.1667, 0.4518], ["Ga", 0.8333, 0.5, 0.4518], ["Ga", 0.0, 0.8333, 0.4518], ["Ga", 1.0, 0.3333, 0.4518], ["N", 0.0, 0.5, 0.4376], ["N", 0.1667, 0.8333, 0.4376], ["N", 0.0, 0.0, 0.4376], ["N", 0.1667, 0.3333, 0.4376], ["N", 0.3333, 0.6667, 0.4376], ["N", 0.3333, 0.1667, 0.4376], ["N", 0.5, 0.5, 0.4376], ["N", 0.6667, 0.8333, 0.4376], ["N", 0.5, 0.0, 0.4376], ["N", 0.6667, 0.3333, 0.4376], ["N", 0.8333, 0.6667, 0.4376], ["N", 0.8333, 0.1667, 0.4376], ["Ga", 0.0, 0.5, 0.3939], ["Ga", 0.1667, 0.8333, 0.3939], ["Ga", 0.0, 0.0, 0.3939], ["Ga", 0.1667, 0.3333, 0.3939], ["Ga", 0.3333, 0.6667, 0.3939], ["Ga", 0.3333, 0.1667, 0.3939], ["Ga", 0.5, 0.5, 0.3939], ["Ga", 0.6667, 0.8333, 0.3939], ["Ga", 0.5, 0.0, 0.3939], ["Ga", 0.6667, 0.3333, 0.3939], ["Ga", 0.8333, 0.6667, 0.3939], ["Ga", 0.8333, 0.1667, 0.3939], ["N", 0.1667, 0.6667, 0.3797], ["N", 0.3333, 1.0, 0.3797], ["N", 0.1667, 0.1667, 0.3797], ["N", 0.3333, 0.5, 0.3797], ["N", 0.5, 0.8333, 0.3797], ["N", 0.5, 0.3333, 0.3797], ["N", 0.6667, 0.6667, 0.3797], ["N", 0.8333, 1.0, 0.3797], ["N", 0.6667, 0.1667, 0.3797], ["N", 0.8333, 0.5, 0.3797], ["N", 0.0, 0.8333, 0.3797], ["N", 1.0, 0.3333, 0.3797], ["H", 0.3333, 1.0, 0.3569], ["H", 0.1667, 0.1667, 0.3569], ["H", 0.3333, 0.5, 0.3569], ["H", 0.5, 0.8333, 0.3569], ["H", 0.6667, 0.6667, 0.3569], ["H", 0.6667, 0.1667, 0.3569], ["H", 0.8333, 0.5, 0.3569], ["H", 0.0, 0.8333, 0.3569], ["H", 1.0, 0.3333, 0.3569], ["Ga", 0.004, 0.5021, 0.0022], ["Ga", 0.162, 0.8339, 0.0019], ["Ga", 0.9964, 0.0032, 1.0], ["Ga", 0.1655, 0.3334, 0.9988], ["Ga", 0.3328, 0.6717, 0.0007], ["Ga", 0.3292, 0.1624, 0.9971], ["Ga", 0.5007, 0.5007, 0.9996], ["Ga", 0.671, 0.8303, 0.0013], ["Ga", 0.4991, 0.999, 0.9992], ["Ga", 0.6587, 0.3283, 0.9998], ["Ga", 0.8327, 0.6593, 0.0], ["Ga", 0.8296, 0.1684, 0.0007], ["N", 0.1678, 0.6701, 0.0158], ["N", 0.3326, 0.9994, 0.0139], ["N", 0.1672, 0.1683, 0.0134], ["N", 0.3319, 0.5015, 0.013], ["N", 0.503, 0.8336, 0.0138], ["N", 0.4932, 0.3308, 0.0133], ["N", 0.6673, 0.6626, 0.015], ["N", 0.8314, 0.0024, 0.0147], ["N", 0.6628, 0.1649, 0.0147], ["N", 0.8309, 0.4931, 0.0146], ["N", 0.9931, 0.8334, 0.0142], ["N", 0.0009, 0.3326, 0.0144], ["Ga", 0.1672, 0.6673, 0.0587], ["Ga", 0.334, 0.0008, 0.0575], ["Ga", 0.1676, 0.1672, 0.0572], ["Ga", 0.333, 0.4998, 0.0573], ["Ga", 0.5007, 0.8339, 0.0577], ["Ga", 0.4987, 0.3326, 0.0572], ["Ga", 0.6668, 0.6658, 0.0581], ["Ga", 0.8334, 0.0006, 0.0581], ["Ga", 0.6662, 0.1665, 0.0579], ["Ga", 0.8326, 0.4989, 0.058], ["Ga", 0.9986, 0.8333, 0.0578], ["Ga", 0.0005, 0.3329, 0.058], ["N", 0.0, 0.5, 0.0722], ["N", 0.1667, 0.8333, 0.0722], ["N", 0.0, 0.0, 0.0722], ["N", 0.1667, 0.3333, 0.0722], ["N", 0.3333, 0.6667, 0.0722], ["N", 0.3333, 0.1667, 0.0722], ["N", 0.5, 0.5, 0.0722], ["N", 0.6667, 0.8333, 0.0722], ["N", 0.5, 0.0, 0.0722], ["N", 0.6667, 0.3333, 0.0722], ["N", 0.8333, 0.6667, 0.0722], ["N", 0.8333, 0.1667, 0.0722], ["Ga", 0.0, 0.5, 0.1158], ["Ga", 0.1667, 0.8333, 0.1158], ["Ga", 0.0, 0.0, 0.1158], ["Ga", 0.1667, 0.3333, 0.1158], ["Ga", 0.3333, 0.6667, 0.1158], ["Ga", 0.3333, 0.1667, 0.1158], ["Ga", 0.5, 0.5, 0.1158], ["Ga", 0.6667, 0.8333, 0.1158], ["Ga", 0.5, 0.0, 0.1158], ["Ga", 0.6667, 0.3333, 0.1158], ["Ga", 0.8333, 0.6667, 0.1158], ["Ga", 0.8333, 0.1667, 0.1158], ["N", 0.1667, 0.6667, 0.1301], ["N", 0.3333, 1.0, 0.1301], ["N", 0.1667, 0.1667, 0.1301], ["N", 0.3333, 0.5, 0.1301], ["N", 0.5, 0.8333, 0.1301], ["N", 0.5, 0.3333, 0.1301], ["N", 0.6667, 0.6667, 0.1301], ["N", 0.8333, 1.0, 0.1301], ["N", 0.6667, 0.1667, 0.1301], ["N", 0.8333, 0.5, 0.1301], ["N", 0.0, 0.8333, 0.1301], ["N", 1.0, 0.3333, 0.1301], ["Ga", 0.1667, 0.6667, 0.1737], ["Ga", 0.3333, 1.0, 0.1737], ["Ga", 0.1667, 0.1667, 0.1737], ["Ga", 0.3333, 0.5, 0.1737], ["Ga", 0.5, 0.8333, 0.1737], ["Ga", 0.5, 0.3333, 0.1737], ["Ga", 0.6667, 0.6667, 0.1737], ["Ga", 0.8333, 1.0, 0.1737], ["Ga", 0.6667, 0.1667, 0.1737], ["Ga", 0.8333, 0.5, 0.1737], ["Ga", 0.0, 0.8333, 0.1737], ["Ga", 1.0, 0.3333, 0.1737], ["N", 0.0, 0.5, 0.188], ["N", 0.1667, 0.8333, 0.188], ["N", 0.0, 0.0, 0.188], ["N", 0.1667, 0.3333, 0.188], ["N", 0.3333, 0.6667, 0.188], ["N", 0.3333, 0.1667, 0.188], ["N", 0.5, 0.5, 0.188], ["N", 0.6667, 0.8333, 0.188], ["N", 0.5, 0.0, 0.188], ["N", 0.6667, 0.3333, 0.188], ["N", 0.8333, 0.6667, 0.188], ["N", 0.8333, 0.1667, 0.188], ["Ga", 0.0, 0.5, 0.2316], ["Ga", 0.1667, 0.8333, 0.2316], ["Ga", 0.0, 0.0, 0.2316], ["Ga", 0.1667, 0.3333, 0.2316], ["Ga", 0.3333, 0.6667, 0.2316], ["Ga", 0.3333, 0.1667, 0.2316], ["Ga", 0.5, 0.5, 0.2316], ["Ga", 0.6667, 0.8333, 0.2316], ["Ga", 0.5, 0.0, 0.2316], ["Ga", 0.6667, 0.3333, 0.2316], ["Ga", 0.8333, 0.6667, 0.2316], ["Ga", 0.8333, 0.1667, 0.2316], ["N", 0.1667, 0.6667, 0.2459], ["N", 0.3333, 1.0, 0.2459], ["N", 0.1667, 0.1667, 0.2459], ["N", 0.3333, 0.5, 0.2459], ["N", 0.5, 0.8333, 0.2459], ["N", 0.5, 0.3333, 0.2459], ["N", 0.6667, 0.6667, 0.2459], ["N", 0.8333, 1.0, 0.2459], ["N", 0.6667, 0.1667, 0.2459], ["N", 0.8333, 0.5, 0.2459], ["N", 0.0, 0.8333, 0.2459], ["N", 1.0, 0.3333, 0.2459], ["H", 0.3333, 1.0, 0.2686], ["H", 0.1667, 0.1667, 0.2686], ["H", 0.3333, 0.5, 0.2686], ["H", 0.5, 0.8333, 0.2686], ["H", 0.6667, 0.6667, 0.2686], ["H", 0.6667, 0.1667, 0.2686], ["H", 0.8333, 0.5, 0.2686], ["H", 0.0, 0.8333, 0.2686], ["H", 1.0, 0.3333, 0.2686], ["O", 0.0042, 0.0376, 0.9592], ["O", 0.556, 0.9511, 0.7899], ["Er", 0.6354, 0.8289, 0.8168], ["O", 0.2186, 0.8867, 0.7259], ["O", 0.4792, 0.6326, 0.7939], ["O", 0.9836, 0.5771, 0.9039], ["Hf", 0.996, 0.2197, 0.8211], ["O", 0.6251, 0.1723, 0.8433], ["Hf", 0.9818, 0.1797, 0.9336], ["O", 0.628, 0.2707, 0.7835], ["O", 0.7796, 0.35, 0.7214], ["O", 0.0058, 0.863, 0.8532], ["O", 0.5051, 0.0086, 0.7269], ["Hf", 0.1378, 0.4773, 0.6893], ["O", 0.6615, 0.5429, 0.8967], ["O", 0.0403, 0.7865, 0.7847], ["O", 0.1734, 0.8367, 0.6675], ["Hf", 0.1208, 0.6952, 0.7566], ["O", 0.1771, 0.3928, 0.8512], ["O", 0.9509, 0.3107, 0.9058], ["O", 0.9748, 0.505, 0.772], ["O", 0.6878, 0.2736, 0.8997], ["O", 0.6357, 0.304, 0.9591], ["Hf", 0.6731, 0.7165, 0.6901], ["Er", 0.2747, 0.572, 0.8116], ["O", 0.5593, 0.7481, 0.7247], ["O", 0.7292, 0.6173, 0.7765], ["O", 0.8115, 0.0357, 0.9053], ["O", 0.8558, 0.1712, 0.7907], ["O", 0.6654, 0.5521, 0.716], ["Hf", 0.5234, 0.6031, 0.8721], ["O", 0.8838, 0.819, 0.909], ["O", 0.1946, 0.6193, 0.7217], ["Er", 0.1297, 0.9738, 0.9307], ["O", 0.7393, 0.8768, 0.7743], ["O", 0.5067, 0.9952, 0.9581], ["O", 0.3238, 0.6794, 0.9586], ["Hf", 0.8067, 0.5141, 0.6975], ["O", 0.143, 0.3481, 0.7889], ["Er", 0.8347, 0.3983, 0.9361], ["Hf", 0.6266, 0.93, 0.7482], ["O", 0.6758, 0.3489, 0.6679], ["O", 0.0382, 0.9984, 0.6644], ["O", 0.1506, 0.6383, 0.8483], ["Hf", 0.5113, 0.0907, 0.8054], ["O", 0.146, 0.0792, 0.7216], ["Hf", 0.7507, 0.1556, 0.8751], ["Hf", 0.9174, 0.9632, 0.8728], ["Hf", 0.3384, 0.5205, 0.9363], ["O", 0.7155, 0.7572, 0.8572], ["O", 0.3442, 0.9769, 0.8352], ["Hf", 0.7041, 0.6711, 0.9343], ["O", 0.9609, 0.6861, 0.7219], ["O", 0.4871, 0.0011, 0.666], ["O", 0.8723, 0.8735, 0.7128], ["Er", 0.8939, 0.827, 0.7603], ["O", 0.5045, 0.5274, 0.9582], ["O", 0.9872, 0.4972, 0.6697], ["O", 0.3791, 0.191, 0.888], ["O", 0.0686, 0.3015, 0.7247], ["Er", 0.154, 0.9666, 0.814], ["O", 0.2666, 0.7187, 0.7829], ["O", 0.4434, 0.7099, 0.8499], ["O", 0.34, 0.0711, 0.7829], ["O", 0.0253, 0.5199, 0.9614], ["O", 0.1305, 0.8171, 0.9615], ["Er", 0.3386, 0.8354, 0.8679], ["O", 0.8377, 0.1887, 0.9594], ["Er", 0.3681, 0.1097, 0.7383], ["O", 0.5499, 0.9918, 0.8916], ["O", 0.8377, 0.6827, 0.6678], ["Er", 0.9548, 0.1021, 0.6927], ["Er", 0.8975, 0.2975, 0.7533], ["O", 0.7005, 0.8224, 0.9606], ["Hf", 0.1555, 0.6839, 0.9343], ["O", 0.84, 0.1748, 0.6655], ["Er", 0.5895, 0.3369, 0.8645], ["Er", 0.4845, 0.1431, 0.9284], ["Hf", 0.1612, 0.227, 0.755], ["Er", 0.6066, 0.911, 0.9305], ["O", 0.3481, 0.4309, 0.8994], ["O", 0.143, 0.3204, 0.6667], ["O", 0.0576, 0.0589, 0.7813], ["Hf", 0.0737, 0.4729, 0.8743], ["O", 0.7813, 0.0865, 0.7257], ["O", 0.8203, 0.0388, 0.8458], ["O", 0.9147, 0.3132, 0.8484], ["O", 0.2336, 0.8611, 0.9077], ["O", 0.7754, 0.498, 0.8422], ["Er", 0.3416, 0.8259, 0.6954], ["Hf", 0.2631, 0.2687, 0.8709], ["O", 0.3126, 0.1296, 0.9562], ["O", 0.4475, 0.414, 0.8491], ["Er", 0.6704, 0.1612, 0.6915], ["O", 0.1025, 0.1261, 0.8424], ["O", 0.1686, 0.346, 0.9554], ["Hf", 0.0571, 0.8753, 0.6976], ["O", 0.2312, 0.5872, 0.906], ["O", 0.3656, 0.3205, 0.7506], ["O", 0.294, 0.6366, 0.6666], ["O", 0.5274, 0.5707, 0.6651], ["Er", 0.5322, 0.5508, 0.7557], ["O", 0.8095, 0.613, 0.9595], ["Er", 0.8821, 0.6619, 0.8732], ["O", 0.5319, 0.6935, 0.9128], ["O", 0.0858, 0.1213, 0.9003], ["O", 0.7057, 0.8772, 0.665], ["Er", 0.7903, 0.4808, 0.7951]]}, "structure_after_r2scan": {"lattice_angstrom": [[9.567, 5.524, 0.0], [-9.567, 5.524, 0.0], [0.0, 0.0, 44.852]], "sites_fractional": [["Ga", 0.998, 0.5013, 0.6266], ["Ga", 0.1663, 0.8332, 0.6272], ["Ga", 0.0032, 0.9976, 0.6255], ["Ga", 0.1662, 0.3339, 0.6259], ["Ga", 0.3324, 0.6646, 0.626], ["Ga", 0.3342, 0.1687, 0.6187], ["Ga", 0.5034, 0.5098, 0.6278], ["Ga", 0.6713, 0.8407, 0.6252], ["Ga", 0.5013, 0.0015, 0.6267], ["Ga", 0.6689, 0.335, 0.6278], ["Ga", 0.8327, 0.6688, 0.6256], ["Ga", 0.8372, 0.169, 0.6259], ["N", 0.166, 0.6675, 0.612], ["N", 0.3333, 0.0004, 0.6115], ["N", 0.1673, 0.1685, 0.6108], ["N", 0.334, 0.4997, 0.6116], ["N", 0.4988, 0.8336, 0.612], ["N", 0.5026, 0.3385, 0.613], ["N", 0.6692, 0.6716, 0.6107], ["N", 0.8406, 0.0051, 0.6108], ["N", 0.6678, 0.1685, 0.6121], ["N", 0.8327, 0.501, 0.6119], ["N", 0.0019, 0.8319, 0.6112], ["N", 0.001, 0.3374, 0.6113], ["Ga", 0.1662, 0.6664, 0.5684], ["Ga", 0.3332, 0.9979, 0.5674], ["Ga", 0.1649, 0.1671, 0.567], ["Ga", 0.3337, 0.5001, 0.5683], ["Ga", 0.4998, 0.833, 0.5683], ["Ga", 0.5028, 0.3366, 0.5679], ["Ga", 0.6673, 0.6676, 0.5679], ["Ga", 0.8342, 0.0008, 0.5678], ["Ga", 0.6671, 0.167, 0.5684], ["Ga", 0.8338, 0.5004, 0.5683], ["Ga", 0.0001, 0.8327, 0.5679], ["Ga", 0.9998, 0.3341, 0.5681], ["N", 0.0, 0.5, 0.5534], ["N", 0.1667, 0.8333, 0.5534], ["N", 0.0, 0.0, 0.5534], ["N", 0.1667, 0.3333, 0.5534], ["N", 0.3333, 0.6667, 0.5534], ["N", 0.3333, 0.1667, 0.5534], ["N", 0.5, 0.5, 0.5534], ["N", 0.6667, 0.8333, 0.5534], ["N", 0.5, 0.0, 0.5534], ["N", 0.6667, 0.3333, 0.5534], ["N", 0.8333, 0.6667, 0.5534], ["N", 0.8333, 0.1667, 0.5534], ["Ga", 0.0, 0.5, 0.5097], ["Ga", 0.1667, 0.8333, 0.5097], ["Ga", 0.0, 0.0, 0.5097], ["Ga", 0.1667, 0.3333, 0.5097], ["Ga", 0.3333, 0.6667, 0.5097], ["Ga", 0.3333, 0.1667, 0.5097], ["Ga", 0.5, 0.5, 0.5097], ["Ga", 0.6667, 0.8333, 0.5097], ["Ga", 0.5, 0.0, 0.5097], ["Ga", 0.6667, 0.3333, 0.5097], ["Ga", 0.8333, 0.6667, 0.5097], ["Ga", 0.8333, 0.1667, 0.5097], ["N", 0.1667, 0.6667, 0.4955], ["N", 0.3333, 1.0, 0.4955], ["N", 0.1667, 0.1667, 0.4955], ["N", 0.3333, 0.5, 0.4955], ["N", 0.5, 0.8333, 0.4955], ["N", 0.5, 0.3333, 0.4955], ["N", 0.6667, 0.6667, 0.4955], ["N", 0.8333, 1.0, 0.4955], ["N", 0.6667, 0.1667, 0.4955], ["N", 0.8333, 0.5, 0.4955], ["N", 0.0, 0.8333, 0.4955], ["N", 1.0, 0.3333, 0.4955], ["Ga", 0.1667, 0.6667, 0.4518], ["Ga", 0.3333, 1.0, 0.4518], ["Ga", 0.1667, 0.1667, 0.4518], ["Ga", 0.3333, 0.5, 0.4518], ["Ga", 0.5, 0.8333, 0.4518], ["Ga", 0.5, 0.3333, 0.4518], ["Ga", 0.6667, 0.6667, 0.4518], ["Ga", 0.8333, 1.0, 0.4518], ["Ga", 0.6667, 0.1667, 0.4518], ["Ga", 0.8333, 0.5, 0.4518], ["Ga", 0.0, 0.8333, 0.4518], ["Ga", 1.0, 0.3333, 0.4518], ["N", 0.0, 0.5, 0.4376], ["N", 0.1667, 0.8333, 0.4376], ["N", 0.0, 0.0, 0.4376], ["N", 0.1667, 0.3333, 0.4376], ["N", 0.3333, 0.6667, 0.4376], ["N", 0.3333, 0.1667, 0.4376], ["N", 0.5, 0.5, 0.4376], ["N", 0.6667, 0.8333, 0.4376], ["N", 0.5, 0.0, 0.4376], ["N", 0.6667, 0.3333, 0.4376], ["N", 0.8333, 0.6667, 0.4376], ["N", 0.8333, 0.1667, 0.4376], ["Ga", 0.0, 0.5, 0.3939], ["Ga", 0.1667, 0.8333, 0.3939], ["Ga", 0.0, 0.0, 0.3939], ["Ga", 0.1667, 0.3333, 0.3939], ["Ga", 0.3333, 0.6667, 0.3939], ["Ga", 0.3333, 0.1667, 0.3939], ["Ga", 0.5, 0.5, 0.3939], ["Ga", 0.6667, 0.8333, 0.3939], ["Ga", 0.5, 0.0, 0.3939], ["Ga", 0.6667, 0.3333, 0.3939], ["Ga", 0.8333, 0.6667, 0.3939], ["Ga", 0.8333, 0.1667, 0.3939], ["N", 0.1667, 0.6667, 0.3797], ["N", 0.3333, 1.0, 0.3797], ["N", 0.1667, 0.1667, 0.3797], ["N", 0.3333, 0.5, 0.3797], ["N", 0.5, 0.8333, 0.3797], ["N", 0.5, 0.3333, 0.3797], ["N", 0.6667, 0.6667, 0.3797], ["N", 0.8333, 1.0, 0.3797], ["N", 0.6667, 0.1667, 0.3797], ["N", 0.8333, 0.5, 0.3797], ["N", 0.0, 0.8333, 0.3797], ["N", 1.0, 0.3333, 0.3797], ["H", 0.3333, 1.0, 0.3569], ["H", 0.1667, 0.1667, 0.3569], ["H", 0.3333, 0.5, 0.3569], ["H", 0.5, 0.8333, 0.3569], ["H", 0.6667, 0.6667, 0.3569], ["H", 0.6667, 0.1667, 0.3569], ["H", 0.8333, 0.5, 0.3569], ["H", 0.0, 0.8333, 0.3569], ["H", 1.0, 0.3333, 0.3569], ["Ga", 0.001, 0.5006, 0.0017], ["Ga", 0.1627, 0.8315, 0.0014], ["Ga", 0.9982, 0.0005, 0.0001], ["Ga", 0.1669, 0.3321, 0.9992], ["Ga", 0.3302, 0.6685, 0.0004], ["Ga", 0.3294, 0.1608, 0.998], ["Ga", 0.5002, 0.5006, 0.9992], ["Ga", 0.6705, 0.8299, 0.9997], ["Ga", 0.5004, 0.9973, 0.9977], ["Ga", 0.6632, 0.3309, 0.9992], ["Ga", 0.8326, 0.6609, 0.0005], ["Ga", 0.8309, 0.1667, 0.0001], ["N", 0.1662, 0.6675, 0.0156], ["N", 0.3344, 0.9975, 0.0136], ["N", 0.1677, 0.1667, 0.0139], ["N", 0.3323, 0.5007, 0.0134], ["N", 0.5021, 0.8322, 0.0129], ["N", 0.4956, 0.3309, 0.0128], ["N", 0.6663, 0.6634, 0.0147], ["N", 0.8318, 0.0003, 0.0141], ["N", 0.6637, 0.1641, 0.0138], ["N", 0.8308, 0.4943, 0.0149], ["N", 0.9958, 0.8327, 0.0144], ["N", 0.0008, 0.3319, 0.0141], ["Ga", 0.1668, 0.667, 0.0585], ["Ga", 0.3343, 0.0002, 0.0573], ["Ga", 0.1674, 0.167, 0.0574], ["Ga", 0.3332, 0.4999, 0.0574], ["Ga", 0.5007, 0.8338, 0.0572], ["Ga", 0.4992, 0.3329, 0.057], ["Ga", 0.6665, 0.6662, 0.0578], ["Ga", 0.8332, 0.0001, 0.0577], ["Ga", 0.666, 0.1662, 0.0574], ["Ga", 0.8325, 0.499, 0.058], ["Ga", 0.9991, 0.8333, 0.0579], ["Ga", 0.0003, 0.3329, 0.0577], ["N", 0.0, 0.5, 0.0722], ["N", 0.1667, 0.8333, 0.0722], ["N", 0.0, 0.0, 0.0722], ["N", 0.1667, 0.3333, 0.0722], ["N", 0.3333, 0.6667, 0.0722], ["N", 0.3333, 0.1667, 0.0722], ["N", 0.5, 0.5, 0.0722], ["N", 0.6667, 0.8333, 0.0722], ["N", 0.5, 0.0, 0.0722], ["N", 0.6667, 0.3333, 0.0722], ["N", 0.8333, 0.6667, 0.0722], ["N", 0.8333, 0.1667, 0.0722], ["Ga", 0.0, 0.5, 0.1158], ["Ga", 0.1667, 0.8333, 0.1158], ["Ga", 0.0, 0.0, 0.1158], ["Ga", 0.1667, 0.3333, 0.1158], ["Ga", 0.3333, 0.6667, 0.1158], ["Ga", 0.3333, 0.1667, 0.1158], ["Ga", 0.5, 0.5, 0.1158], ["Ga", 0.6667, 0.8333, 0.1158], ["Ga", 0.5, 0.0, 0.1158], ["Ga", 0.6667, 0.3333, 0.1158], ["Ga", 0.8333, 0.6667, 0.1158], ["Ga", 0.8333, 0.1667, 0.1158], ["N", 0.1667, 0.6667, 0.1301], ["N", 0.3333, 1.0, 0.1301], ["N", 0.1667, 0.1667, 0.1301], ["N", 0.3333, 0.5, 0.1301], ["N", 0.5, 0.8333, 0.1301], ["N", 0.5, 0.3333, 0.1301], ["N", 0.6667, 0.6667, 0.1301], ["N", 0.8333, 1.0, 0.1301], ["N", 0.6667, 0.1667, 0.1301], ["N", 0.8333, 0.5, 0.1301], ["N", 0.0, 0.8333, 0.1301], ["N", 1.0, 0.3333, 0.1301], ["Ga", 0.1667, 0.6667, 0.1737], ["Ga", 0.3333, 1.0, 0.1737], ["Ga", 0.1667, 0.1667, 0.1737], ["Ga", 0.3333, 0.5, 0.1737], ["Ga", 0.5, 0.8333, 0.1737], ["Ga", 0.5, 0.3333, 0.1737], ["Ga", 0.6667, 0.6667, 0.1737], ["Ga", 0.8333, 1.0, 0.1737], ["Ga", 0.6667, 0.1667, 0.1737], ["Ga", 0.8333, 0.5, 0.1737], ["Ga", 0.0, 0.8333, 0.1737], ["Ga", 1.0, 0.3333, 0.1737], ["N", 0.0, 0.5, 0.188], ["N", 0.1667, 0.8333, 0.188], ["N", 0.0, 0.0, 0.188], ["N", 0.1667, 0.3333, 0.188], ["N", 0.3333, 0.6667, 0.188], ["N", 0.3333, 0.1667, 0.188], ["N", 0.5, 0.5, 0.188], ["N", 0.6667, 0.8333, 0.188], ["N", 0.5, 0.0, 0.188], ["N", 0.6667, 0.3333, 0.188], ["N", 0.8333, 0.6667, 0.188], ["N", 0.8333, 0.1667, 0.188], ["Ga", 0.0, 0.5, 0.2316], ["Ga", 0.1667, 0.8333, 0.2316], ["Ga", 0.0, 0.0, 0.2316], ["Ga", 0.1667, 0.3333, 0.2316], ["Ga", 0.3333, 0.6667, 0.2316], ["Ga", 0.3333, 0.1667, 0.2316], ["Ga", 0.5, 0.5, 0.2316], ["Ga", 0.6667, 0.8333, 0.2316], ["Ga", 0.5, 0.0, 0.2316], ["Ga", 0.6667, 0.3333, 0.2316], ["Ga", 0.8333, 0.6667, 0.2316], ["Ga", 0.8333, 0.1667, 0.2316], ["N", 0.1667, 0.6667, 0.2459], ["N", 0.3333, 1.0, 0.2459], ["N", 0.1667, 0.1667, 0.2459], ["N", 0.3333, 0.5, 0.2459], ["N", 0.5, 0.8333, 0.2459], ["N", 0.5, 0.3333, 0.2459], ["N", 0.6667, 0.6667, 0.2459], ["N", 0.8333, 1.0, 0.2459], ["N", 0.6667, 0.1667, 0.2459], ["N", 0.8333, 0.5, 0.2459], ["N", 0.0, 0.8333, 0.2459], ["N", 1.0, 0.3333, 0.2459], ["H", 0.3333, 1.0, 0.2686], ["H", 0.1667, 0.1667, 0.2686], ["H", 0.3333, 0.5, 0.2686], ["H", 0.5, 0.8333, 0.2686], ["H", 0.6667, 0.6667, 0.2686], ["H", 0.6667, 0.1667, 0.2686], ["H", 0.8333, 0.5, 0.2686], ["H", 0.0, 0.8333, 0.2686], ["H", 1.0, 0.3333, 0.2686], ["O", 0.0093, 0.0264, 0.9593], ["O", 0.5642, 0.9355, 0.7909], ["Er", 0.6303, 0.8002, 0.8157], ["O", 0.2321, 0.8989, 0.7262], ["O", 0.4683, 0.6167, 0.7915], ["O", 0.9699, 0.5552, 0.9016], ["Hf", 0.0045, 0.2185, 0.818], ["O", 0.6094, 0.1683, 0.8387], ["Hf", 0.9876, 0.1698, 0.9335], ["O", 0.5745, 0.2148, 0.7773], ["O", 0.7997, 0.3515, 0.7211], ["O", 0.9847, 0.8417, 0.8499], ["O", 0.517, 0.9979, 0.7276], ["Hf", 0.1466, 0.4838, 0.689], ["O", 0.6529, 0.5253, 0.8966], ["O", 0.0329, 0.8032, 0.779], ["O", 0.1784, 0.8417, 0.6683], ["Hf", 0.1212, 0.7016, 0.757], ["O", 0.1701, 0.3772, 0.8458], ["O", 0.0053, 0.3326, 0.9113], ["O", 0.9607, 0.5151, 0.7715], ["O", 0.6823, 0.2399, 0.8985], ["O", 0.6514, 0.3114, 0.9582], ["Hf", 0.6745, 0.7107, 0.6901], ["Er", 0.2689, 0.5683, 0.81], ["O", 0.5673, 0.7405, 0.7256], ["O", 0.6997, 0.5502, 0.7798], ["O", 0.8118, 0.0413, 0.9028], ["O", 0.856, 0.2304, 0.7947], ["O", 0.6893, 0.5646, 0.7197], ["Hf", 0.5113, 0.5867, 0.8712], ["O", 0.8719, 0.8073, 0.9064], ["O", 0.1936, 0.6207, 0.7225], ["Er", 0.1397, 0.9721, 0.9307], ["O", 0.7459, 0.8503, 0.7743], ["O", 0.5115, 0.9944, 0.9558], ["O", 0.3082, 0.6659, 0.9586], ["Hf", 0.8166, 0.5108, 0.6965], ["O", 0.1332, 0.362, 0.7841], ["Er", 0.8432, 0.3706, 0.9328], ["Hf", 0.6415, 0.9231, 0.749], ["O", 0.6819, 0.3411, 0.6689], ["O", 0.0397, 0.0005, 0.6654], ["O", 0.1456, 0.6193, 0.8464], ["Hf", 0.4781, 0.0472, 0.8054], ["O", 0.1355, 0.0802, 0.7233], ["Hf", 0.7234, 0.1186, 0.8677], ["Hf", 0.9156, 0.9549, 0.8713], ["Hf", 0.333, 0.5177, 0.9356], ["O", 0.7002, 0.7291, 0.8554], ["O", 0.3196, 0.9528, 0.8359], ["Hf", 0.7005, 0.6666, 0.9331], ["O", 0.9718, 0.6862, 0.72], ["O", 0.4951, 0.0055, 0.6673], ["O", 0.8726, 0.864, 0.7127], ["Er", 0.8455, 0.7395, 0.7555], ["O", 0.498, 0.524, 0.9577], ["O", 0.9923, 0.4999, 0.6694], ["O", 0.3778, 0.1828, 0.8913], ["O", 0.0852, 0.3092, 0.7232], ["Er", 0.1321, 0.9573, 0.8131], ["O", 0.2624, 0.7267, 0.785], ["O", 0.4326, 0.6871, 0.8474], ["O", 0.3112, 0.0387, 0.7831], ["O", 0.0094, 0.5153, 0.961], ["O", 0.1368, 0.8155, 0.9609], ["Er", 0.3185, 0.8077, 0.868], ["O", 0.8404, 0.1807, 0.9584], ["Er", 0.3969, 0.1174, 0.7432], ["O", 0.5391, 0.9512, 0.8843], ["O", 0.8296, 0.6685, 0.667], ["Er", 0.9626, 0.1043, 0.6947], ["Er", 0.932, 0.3212, 0.753], ["O", 0.6912, 0.8211, 0.9586], ["Hf", 0.1416, 0.6725, 0.9327], ["O", 0.8423, 0.167, 0.6668], ["Er", 0.5861, 0.3257, 0.8666], ["Er", 0.4922, 0.1538, 0.9313], ["Hf", 0.1672, 0.2271, 0.7542], ["Er", 0.6072, 0.9085, 0.9269], ["O", 0.3236, 0.4192, 0.898], ["O", 0.1471, 0.3249, 0.6665], ["O", 0.064, 0.1014, 0.7884], ["Hf", 0.0751, 0.4573, 0.8735], ["O", 0.7994, 0.0903, 0.7288], ["O", 0.8081, 0.0141, 0.8417], ["O", 0.9087, 0.2873, 0.854], ["O", 0.2092, 0.8432, 0.9051], ["O", 0.7641, 0.4729, 0.8417], ["Er", 0.3461, 0.8333, 0.6962], ["Hf", 0.2588, 0.2526, 0.8719], ["O", 0.3169, 0.1267, 0.957], ["O", 0.4407, 0.3924, 0.8501], ["Er", 0.6801, 0.1566, 0.6938], ["O", 0.0932, 0.1101, 0.8453], ["O", 0.1745, 0.3395, 0.9568], ["Hf", 0.0667, 0.8848, 0.6996], ["O", 0.2389, 0.6018, 0.9039], ["O", 0.3708, 0.3099, 0.7513], ["O", 0.3022, 0.6456, 0.6671], ["O", 0.5272, 0.553, 0.667], ["Er", 0.5253, 0.53, 0.7564], ["O", 0.8099, 0.6285, 0.9604], ["Er", 0.8663, 0.6445, 0.8715], ["O", 0.5267, 0.6847, 0.9116], ["O", 0.084, 0.1047, 0.9013], ["O", 0.6963, 0.8663, 0.6652], ["Er", 0.7586, 0.4042, 0.7968]]}, "definitions": "The barrier for holes is the channel's valence edge less the insulator's, and that for electrons is the insulator's conduction edge less the channel's. By our own rule, the glass's valence edge passes over one filled level for every 20 anions, which in oxides usually puts it 0.2 to 0.7 eV under the highest, and with nitrogen can put it further. Its conduction edge passes over up to as many empty levels that are spread over fewer than ten atoms.", "notes_on_the_results": {"known_limit": "Against 12 measured cases on GaN and SiC, ten of this method's conduction edges were within about 0.8 eV, as often high as low. MgO's was about 3 eV too low, and that of an oxide of Al and Ti 1.5 eV too high. So a change in the barrier for electrons between insulators was no better than predicting none. Where our DFT code holds a lanthanide's 4f shell in the core, it uses pslibrary's PAW files with an added f projector. That projector was set by agreement with VASP, so a repeat in VASP isn't wholly independent. "}, "run_times": ["r²SCAN and HSE06 on the channel's crystal in our DFT code (4 atoms): 11 s on 16 vCPUs (Intel Xeon).", "melt, quench and vibrations of the glass with PET-MAD, 6 runs (99 atoms): 1,912 to 2,862 s each on 4 vCPUs (AMD EPYC).", "r²SCAN relaxation of the glass in our DFT code, 6 runs (99 atoms): 216 to 618 s each on 16 vCPUs (AMD EPYC, Intel Xeon).", "levels of the glass in our DFT code, once with HSE06 and twice with dielectric-dependent PBE0, 6 runs (99 atoms): 342 to 665 s each on 16 vCPUs (AMD EPYC, Intel Xeon).", "melt and quench of the insulator on the channel with PET-MAD, 10 runs (276 atoms): 792 to 3,692 s each on 16 vCPUs (AMD EPYC).", "r²SCAN relaxation of the stack in our DFT code, 10 runs (366 atoms): 374 to 838 s each on 16 vCPUs (AMD EPYC, Intel Xeon)."]}